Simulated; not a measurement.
{"formula": "La3Ni2Cu4", "space_group": "C2/m", "property": "plasma frequency and Fermi velocity", "method": {"name": "r²SCAN", "program": "The DFT code and BoltzTraP2 26.3.1", "known_error": "In our tests on 28 metals, its plasma frequencies missed the measured ones by 13% in the median and were mostly too high, most of all in the magnets Fe and FeSn, at 1.7 and 2.6 times the measured."}, "notes": ["BoltzTraP2 interpolated the bands from 2664 irreducible k-points. The sums over the Fermi surface are at 300 K, without spin–orbit coupling. The plasma frequency is Drude's, unscreened. All electrons are taken to have one mean free path λ, which isn't calculated. Correlations that make electrons heavier are left out."], "structure": {"cell": {"a": 10.82, "b": 4.172, "c": 8.325, "beta": 105.95}, "sites": [["La", "2a", 0, 0, 0], ["La", "4i", 0.3278, 0, 0.3392], ["Ni", "4i", 0.3909, 0, 0.7249], ["Cu", "4i", 0.0503, 0, 0.384], ["Cu", "4i", 0.2796, 0, 0.9414]], "relaxed_in": "r²SCAN", "starting_structure": "a calculated one from the Alexandria database"}, "values": {"plasma_frequency_eV": 3.98, "rms_fermi_velocity_1e5_m_per_s": 3.99, "resistivity_times_mean_free_path_1e-16_ohm_m2": 13.5, "lowest_plasma_frequency_eV": 3.51, "highest_plasma_frequency_eV": 4.2, "resistivity_times_mean_free_path_along_best_axis_1e-16_ohm_m2": 11.9, "resistivity_times_mean_free_path_along_worst_axis_1e-16_ohm_m2": 17.1}, "ground_state": {"method": "r²SCAN", "program": "dft", "energy_above_hull_meV_per_atom": 10, "magnetic_order": "none"}, "notes_on_the_results": {"notes": ["The plasma frequency is 4.20 eV along b, 4.19 at 7° from [10−1] and 3.51 at 8° from [101], with a root mean square of 3.98. On their own k-mesh, these sums have 0.76 states per eV and atom at the Fermi level.", "The resistivity times λ is 11.9 × 10⁻¹⁶ Ω m² at 8° from [10−1], 12.6 along b and 17.1 at 7° from [101], with a harmonic mean of 13.5."]}, "run_times": {"this_property": ["r²SCAN single point with band energies, 9 runs (9 atoms, 240 k-points): from 13 s (bands at 134 k-points) to 28 s (bands at 888 k-points) on 16 vCPUs (AMD EPYC), summing to 3.4 min.", "BoltzTraP2, band interpolation and Boltzmann transport, 4 runs (9 atoms, 6 bands): from 2 s (134 irreducible k-points) to 23 s (2,664 irreducible k-points) on 4 vCPUs (AMD EPYC), summing to 33 s.", "Together these used 56 vCPU-minutes."]}}